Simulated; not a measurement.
{"material": "amorphous SiO₂/largely crystalline HfO₂ with an oxide layer of 75% Zr and 25% Mg", "family": "dipole layers between amorphous silica and largely crystalline hafnia", "design": {"dopant": "Mg", "codopant": "Zr", "share": 75}, "added_cations_1e14_per_cm2": {"Mg": 1.81, "Zr": 5.44}, "method": "Learned potentials made this structure. NEP89 quenched the two films, and PET-MAD relaxed them, and then, with every mass set to 25 u, melted the middle of the stack at 5000 K, held it at 3200 K for 4.5 ps, cooled it to 1400 K in 9 ps and then to 100 K, and relaxed it. r²SCAN at 500 eV (PAW, Γ point, dipole correction) then relaxed it for up to 12 steps, towards 0.12 eV/Å. Atoms tagged 0 stayed where the potentials put them, and those tagged 2 moved as one body. The undoped stacks' and crystalline oxides' values were calculated beforehand in the DFT code, with the same PAW files. A threshold shift is the vacuum step of a blank, which is the same stack with a layer of HfO₂, less this stack's.", "check_against_measurements": "This method missed its check: for six elements, differences between mean shifts were 0.32 V off, where 0.25 was allowed and predicting no change gives 0.44. That supports a large change's direction, and not its size. The other quantities are unchecked. No measured shift was compared for Zr.", "limits": "There is no silicon channel, gate metal or fixed charge, and the layer was put at the interface by hand. The potentials have no explicit long-range electrostatics. PET-MAD's energies favour large dipoles more than r²SCAN's do, so it probably exaggerates differences between layers. The slab's free faces can set its gap. The melt's height is fixed by an assumed volume for each oxide, which the added thickness mostly repeats.", "note": "This is one small glass. Its step scatters from glass to glass by 0.6 to 1.2 V, depending on the layer, so only the mean of many is a prediction. A state's shares are as the DFT code divides it among the atoms, and another division would give other shares.", "zero_of_the_shifts": "The blank only adds HfO₂ to HfO₂, which should shift nothing, yet its vacuum step lies 0.26 ± 0.05 V from that of the stack with no layer, for an unknown cause. So the zero of these shifts is unsure by about that much, and those from the blank were mostly more negative than the measured ones. This layer's mean shift is negative from the blank and positive from the stack with no layer, so the calculation doesn't show which way it moves a threshold.", "threshold_shift_of_all_cells_V": {"mean": -0.092, "standard_error": 0.061, "cells": 128, "mean_from_the_stack_with_no_layer": 0.173}, "r2SCAN": {"vacuum_step_hafnia_less_silica_eV": -1.153, "slab_gap_eV": 4.121, "highest_filled_state_shares": {"O": 0.95, "Si": 0.04, "Hf": 0.0, "Mg": 0.01, "Zr": 0.0}, "lowest_empty_state_shares": {"O": 0.43, "Si": 0.01, "Hf": 0.2, "Mg": 0.0, "Zr": 0.36}, "threshold_shift_V": 0.098, "largest_force_left_eV_per_angstrom": 0.064, "dopants": {"Mg": {"effective_coordination_number": 4.22, "oxygen_bond_angstrom": 1.994, "share_of_its_oxygens_on_Si": 0.78, "share_of_its_oxygens_on_Hf": 0.0}, "Zr": {"effective_coordination_number": 4.83, "oxygen_bond_angstrom": 2.056, "share_of_its_oxygens_on_Si": 0.27, "share_of_its_oxygens_on_Hf": 0.45}}, "Si_O_Si_bridges": 44, "oxygens_on_one_Si": 8, "O_O_bonds": 0}, "structure_from_the_learned_potentials": {"cell_angstrom": [10.5, 10.5, 29.0], "elements": "O Si O O O Si Si Si Si O O Si O O Si O O Si O O O Si O O O O O Si Si Si O O O O O Si O Si O Si O O O Si Si O O O Si Si O O Si O Si O O O O O O Si O O Si O O O O O O Si Hf O O Hf O Hf O Hf O O Hf O Hf O O O O O Hf Hf Hf O O Hf O O O Hf O Hf O Hf O O O O Hf Hf Hf Hf O Hf O O O Hf O O O O O Hf O Hf O O O O Hf O O O O Hf O O O O O Hf O O O Mg O O Zr Mg O O O O O O Zr Zr Zr Zr O O O O O Zr", "tags": "0001011010000111101011011110001101000101110000011001111010000110010101112222112111222211111122212211222211112211122221122121221111122111212222111111111111111111111111", "positions_angstrom": [[9.705, 2.914, 5.33], [5.353, 4.503, 6.741], [2.316, 9.972, 5.855], [5.839, 3.823, 10.599], [0.91, 6.389, 7.671], [8.638, 8.139, 11.908], [5.124, 0.282, 11.985], [0.956, 6.766, 6.072], [1.069, 7.154, 11.588], [6.154, 0.969, 7.937], [7.594, 1.298, 5.769], [10.492, 2.656, 8.481], [0.578, 3.699, 7.385], [8.187, 8.376, 10.349], [4.621, 2.827, 10.812], [1.385, 7.262, 9.99], [2.23, 10.141, 10.239], [9.18, 1.547, 6.107], [5.378, 10.39, 10.405], [6.654, 5.392, 6.362], [3.363, 3.57, 11.524], [2.176, 9.928, 11.851], [1.204, 1.643, 8.859], [9.529, 3.619, 19.88], [7.444, 7.5, 12.745], [5.26, 1.926, 12.054], [9.182, 1.699, 11.844], [7.882, 5.614, 7.367], [3.874, 9.891, 6.392], [2.011, 6.292, 8.857], [9.996, 7.207, 11.921], [5.69, 8.0, 9.119], [5.508, 2.968, 6.224], [1.742, 5.755, 12.097], [10.183, 0.298, 5.758], [0.75, 9.684, 6.321], [4.953, 0.424, 5.689], [7.167, 7.568, 9.404], [9.308, 1.839, 7.706], [2.912, 5.085, 11.202], [10.183, 10.444, 10.204], [4.165, 6.123, 11.205], [0.666, 5.363, 5.249], [6.073, 1.426, 6.371], [3.725, 6.947, 6.554], [9.153, 5.271, 6.523], [5.13, 4.514, 8.362], [2.399, 4.946, 9.634], [9.549, 3.243, 11.432], [10.303, 4.247, 6.064], [4.221, 5.457, 6.097], [10.112, 3.316, 9.901], [1.006, 0.089, 9.269], [9.079, 9.612, 12.458], [7.164, 4.577, 10.113], [3.804, 10.355, 7.956], [0.942, 0.324, 12.476], [2.442, 7.147, 5.618], [4.506, 8.368, 6.317], [0.769, 9.697, 7.954], [0.193, 8.203, 5.855], [6.404, 0.292, 14.782], [6.083, 10.318, 13.211], [7.91, 7.113, 8.018], [4.909, 0.551, 8.906], [1.876, 8.395, 12.216], [7.689, 4.542, 8.589], [4.238, 1.925, 9.543], [3.37, 6.848, 8.15], [3.61, 10.372, 12.441], [6.832, 6.159, 10.35], [9.939, 0.282, 11.774], [0.887, 6.516, 23.313], [0.879, 2.514, 21.745], [0.887, 5.039, 21.929], [4.385, 1.262, 23.325], [9.609, 1.076, 19.697], [2.687, 10.186, 18.394], [2.637, 5.365, 23.745], [0.834, 2.212, 19.56], [0.838, 0.763, 17.844], [7.104, 3.16, 17.86], [6.134, 3.925, 22.219], [6.137, 0.114, 23.751], [0.883, 1.259, 23.325], [7.883, 10.292, 21.931], [0.491, 2.076, 15.02], [2.674, 3.672, 20.128], [2.711, 8.904, 20.066], [9.682, 6.334, 19.816], [6.06, 4.85, 18.528], [4.406, 2.206, 19.632], [7.885, 6.515, 23.316], [4.382, 7.763, 21.737], [0.885, 10.294, 21.923], [9.759, 4.826, 18.233], [2.634, 2.556, 23.699], [7.88, 2.515, 21.739], [7.975, 0.469, 15.142], [9.582, 9.98, 18.27], [6.138, 7.805, 23.693], [7.884, 1.264, 23.323], [4.386, 10.29, 21.936], [2.635, 3.924, 22.223], [4.46, 6.034, 18.122], [9.373, 3.575, 16.672], [2.559, 1.16, 19.804], [1.031, 8.693, 18.097], [6.135, 9.177, 22.221], [9.634, 9.18, 22.209], [6.11, 10.05, 18.257], [2.707, 4.881, 18.489], [4.446, 0.756, 18.212], [4.386, 6.51, 23.32], [2.629, 7.808, 23.69], [9.627, 2.56, 23.701], [7.881, 7.765, 21.73], [0.895, 7.451, 19.663], [2.631, 6.352, 19.87], [9.636, 5.37, 23.743], [4.384, 5.039, 21.93], [6.222, 1.024, 19.824], [9.635, 7.81, 23.68], [4.402, 7.505, 19.596], [4.382, 2.511, 21.74], [2.634, 9.176, 22.215], [0.08, 5.806, 15.281], [1.076, 3.616, 18.158], [4.315, 3.582, 18.164], [6.153, 6.354, 19.946], [7.921, 7.358, 19.619], [9.636, 0.116, 23.741], [6.135, 5.364, 23.744], [9.688, 8.872, 20.024], [0.856, 6.108, 17.951], [7.828, 2.154, 19.556], [2.63, 0.113, 23.744], [6.028, 8.898, 19.983], [7.884, 5.042, 21.928], [0.887, 7.764, 21.726], [6.132, 2.556, 23.694], [9.633, 3.927, 22.224], [6.128, 3.613, 20.132], [2.826, 10.433, 16.338], [8.209, 3.374, 14.392], [4.887, 6.213, 9.343], [7.879, 5.774, 18.12], [4.576, 7.738, 14.067], [3.738, 8.62, 15.614], [6.43, 3.186, 13.474], [8.155, 4.062, 11.283], [10.406, 3.854, 12.621], [5.749, 4.956, 13.459], [6.0, 1.908, 14.982], [2.745, 7.073, 16.359], [10.057, 9.452, 16.291], [5.59, 6.656, 12.764], [0.952, 0.247, 15.657], [0.834, 7.473, 16.125], [10.144, 3.892, 14.64], [1.689, 8.862, 14.871], [7.916, 0.775, 17.834], [7.865, 8.73, 18.147], [4.346, 8.752, 17.927], [5.663, 9.845, 15.898], [7.839, 2.276, 16.102]]}, "structure_after_r2SCAN": {"cell_angstrom": [10.5, 10.5, 29.0], "elements": "O Si O O O Si Si Si Si O O Si O O Si O O Si O O O Si O O O O O Si Si Si O O O O O Si O Si O Si O O O Si Si O O O Si Si O O Si O Si O O O O O O Si O O Si O O O O O O Si Hf O O Hf O Hf O Hf O O Hf O Hf O O O O O Hf Hf Hf O O Hf O O O Hf O Hf O Hf O O O O Hf Hf Hf Hf O Hf O O O Hf O O O O O Hf O Hf O O O O Hf O O O O Hf O O O O O Hf O O O Mg O O Zr Mg O O O O O O Zr Zr Zr Zr O O O O O Zr", "tags": "0001011010000111101011011110001101000101110000011001111010000110010101112222112111222211111122212211222211112211122221122121221111122111212222111111111111111111111111", "positions_angstrom": [[9.705, 2.914, 5.33], [5.353, 4.503, 6.741], [2.316, 9.972, 5.855], [5.886, 3.763, 10.593], [0.91, 6.389, 7.671], [8.676, 8.119, 11.907], [5.115, 0.232, 11.929], [0.956, 6.766, 6.072], [1.109, 7.142, 11.569], [6.154, 0.969, 7.937], [7.594, 1.298, 5.769], [10.492, 2.656, 8.481], [0.578, 3.699, 7.385], [8.199, 8.347, 10.356], [4.636, 2.806, 10.804], [1.368, 7.256, 9.969], [2.254, 10.158, 10.208], [9.18, 1.547, 6.107], [5.368, 10.354, 10.359], [6.654, 5.392, 6.362], [3.386, 3.556, 11.512], [2.194, 9.915, 11.808], [1.204, 1.643, 8.859], [9.562, 3.37, 19.624], [7.525, 7.424, 12.753], [5.265, 1.873, 12.026], [9.184, 1.686, 11.774], [7.882, 5.614, 7.367], [3.874, 9.891, 6.392], [2.011, 6.292, 8.857], [10.048, 7.218, 11.92], [5.701, 7.997, 9.113], [5.508, 2.968, 6.224], [1.779, 5.75, 12.087], [10.183, 0.298, 5.758], [0.75, 9.684, 6.321], [4.953, 0.424, 5.689], [7.175, 7.565, 9.403], [9.308, 1.839, 7.706], [2.924, 5.062, 11.177], [10.198, 10.412, 10.19], [4.193, 6.073, 11.147], [0.666, 5.363, 5.249], [6.073, 1.426, 6.371], [3.725, 6.947, 6.554], [9.153, 5.271, 6.523], [5.13, 4.514, 8.362], [2.386, 4.934, 9.619], [9.56, 3.232, 11.383], [10.303, 4.247, 6.064], [4.221, 5.457, 6.097], [10.1, 3.35, 9.86], [1.014, 0.089, 9.257], [9.08, 9.605, 12.436], [7.179, 4.567, 10.112], [3.804, 10.355, 7.956], [0.945, 0.269, 12.464], [2.442, 7.147, 5.618], [4.506, 8.368, 6.317], [0.769, 9.697, 7.954], [0.193, 8.203, 5.855], [6.469, 0.097, 14.618], [6.114, 10.166, 13.056], [7.91, 7.113, 8.018], [4.909, 0.551, 8.906], [1.965, 8.372, 12.133], [7.689, 4.542, 8.589], [4.233, 1.917, 9.536], [3.37, 6.848, 8.15], [3.604, 10.384, 12.424], [6.817, 6.148, 10.356], [9.94, 0.267, 11.748], [0.918, 6.245, 23.03], [0.91, 2.243, 21.462], [0.918, 4.768, 21.646], [4.416, 0.991, 23.042], [9.629, 0.827, 19.442], [2.704, 9.966, 18.144], [2.668, 5.094, 23.462], [0.849, 1.967, 19.285], [0.851, 0.536, 17.593], [7.116, 2.911, 17.594], [6.166, 3.654, 21.936], [6.168, -0.157, 23.468], [0.914, 0.988, 23.042], [7.914, 10.022, 21.648], [0.402, 1.868, 14.851], [2.721, 3.422, 19.844], [2.738, 8.651, 19.79], [9.71, 6.097, 19.566], [6.087, 4.611, 18.243], [4.432, 1.972, 19.356], [7.917, 6.244, 23.032], [4.413, 7.492, 21.454], [0.916, 10.023, 21.64], [9.805, 4.621, 18.017], [2.665, 2.285, 23.416], [7.911, 2.244, 21.456], [8.048, 0.258, 14.901], [9.598, 9.744, 18.01], [6.169, 7.534, 23.41], [7.916, 0.993, 23.04], [4.417, 10.019, 21.653], [2.666, 3.653, 21.94], [4.488, 5.801, 17.84], [9.394, 3.381, 16.483], [2.574, 0.922, 19.544], [1.077, 8.466, 17.825], [6.166, 8.906, 21.938], [9.665, 8.909, 21.926], [6.14, 9.817, 17.986], [2.742, 4.64, 18.214], [4.468, 0.511, 17.975], [4.417, 6.239, 23.037], [2.66, 7.537, 23.407], [9.659, 2.289, 23.418], [7.912, 7.494, 21.447], [0.936, 7.214, 19.391], [2.667, 6.101, 19.599], [9.667, 5.099, 23.46], [4.416, 4.768, 21.647], [6.259, 0.774, 19.554], [9.667, 7.54, 23.397], [4.43, 7.252, 19.316], [4.413, 2.24, 21.457], [2.665, 8.905, 21.932], [0.079, 5.624, 15.118], [1.105, 3.389, 17.901], [4.342, 3.337, 17.878], [6.174, 6.093, 19.67], [7.934, 7.109, 19.339], [9.668, -0.155, 23.458], [6.166, 5.093, 23.46], [9.727, 8.62, 19.741], [0.899, 5.887, 17.708], [7.85, 1.912, 19.295], [2.662, -0.158, 23.461], [6.059, 8.63, 19.697], [7.916, 4.772, 21.645], [0.918, 7.494, 21.443], [6.163, 2.285, 23.411], [9.664, 3.656, 21.941], [6.158, 3.366, 19.846], [2.861, 10.271, 16.095], [8.232, 3.223, 14.21], [4.893, 6.217, 9.306], [7.912, 5.538, 17.862], [4.629, 7.674, 13.837], [3.755, 8.438, 15.419], [6.41, 3.076, 13.417], [8.197, 4.101, 11.274], [10.515, 3.795, 12.506], [5.782, 4.866, 13.424], [6.059, 1.702, 14.849], [2.776, 6.846, 16.07], [10.083, 9.226, 16.038], [5.691, 6.545, 12.651], [0.97, 0.042, 15.409], [0.864, 7.285, 15.905], [10.166, 3.737, 14.5], [1.726, 8.676, 14.662], [7.956, 0.541, 17.579], [7.895, 8.492, 17.876], [4.351, 8.518, 17.652], [5.739, 9.653, 15.735], [7.934, 2.046, 15.892]]}, "run_times": ["melt and quench of 2 cells with the learned potential PET-MAD, 64 runs (166 atoms): 2,265 to 5,915 s each on 4 vCPUs (AMD EPYC, Intel Xeon).", "r²SCAN relaxation, 128 runs (166 atoms): 116 to 1,186 s each on 16 vCPUs (AMD EPYC, Intel Xeon).", "HSE06 single point, 4 runs (166 atoms): 663 to 795 s each on 16 vCPUs (AMD EPYC, Intel Xeon)."]}